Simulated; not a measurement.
{"formula": "KAuCl4", "space_group": "P2_1/c", "property": "band gap", "method": {"name": "HSE06, without phonons or spin–orbit coupling, but for the values that name the coupling", "program": "dft", "known_error": "In our one test on a compound with trivalent Cu, Ag or Au, the mixed-valent AgO, HSE06's gap was a few tenths of an eV narrower than the measured one, though it often overstates other metals' gaps between d levels."}, "notes": ["If this gap lies between the filled and the empty d levels of Au, excitations within that shell can absorb light far below it.", "The change that spin–orbit coupling makes to the gap is from HSE06 made self-consistent with it."], "structure": {"cell": {"a": 8.536, "b": 6.308, "c": 12.075, "beta": 96.06}, "sites": [["K", "4e", 0.2085, 0.0503, 0.6816], ["Au", "2a", 0, 0, 0], ["Au", "2b", 0.5, 0, 0], ["Cl", "4e", 0.0995, 0.5492, 0.6831], ["Cl", "4e", 0.1334, 0.7035, 0.9512], ["Cl", "4e", 0.3276, 0.2415, 0.4286], ["Cl", "4e", 0.492, 0.6589, 0.3281]], "relaxed_in": "r²SCAN+rVV10", "starting_structure": "a calculated one from the Materials Project"}, "values": {"band_gap_eV": 2.56, "gap_type": "direct", "valence_top_at": "Γ", "conduction_bottom_at": "Γ", "least_direct_gap_eV": 2.56, "band_gap_with_spin_orbit_eV": 2.59, "least_direct_gap_with_spin_orbit_eV": 2.59}, "ground_state": {"method": "r²SCAN+rVV10", "program": "dft", "energy_above_hull_meV_per_atom": 0, "band_gap_eV": 1.56, "band_gap_with_spin_orbit_eV": 1.57, "magnetic_order": "none"}, "notes_on_the_results": {"notes": ["In hindsight, the test on AgO probably shows no error of HSE06's.", "The remaining notes are on the crystal's structure and ground state.", "The crystal's relaxation began in space group Pc with 24 atoms in the primitive cell, and ended within 0.03 Å of the higher symmetry of space group P2_1/c."]}, "run_times": {"this_property": ["HSE06 single point with band energies (24 atoms, 18 k-points, bands at 6 k-points): 34 s on 32 vCPUs (AMD EPYC).", "HSE06 single point (24 atoms, 8 k-points): 25 s on 16 vCPUs (AMD EPYC).", "HSE06+SOC single point (24 atoms, 8 k-points): 2.0 min on 32 vCPUs (AMD EPYC).", "Together these used 90 vCPU-minutes."]}}